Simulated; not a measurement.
{"formula": "MgMnTi(PO4)3", "space_group": "Cc", "property": "dielectric response", "method": {"name": "PBEsol+U (U = 3.9 eV on Mn) perturbation theory, at 0 K, in its magnetic order", "program": "dft", "known_error": "In our tests of PBEsol on magnetic insulators, nearly all with a U, the electronic permittivity was typically 17% above the measured one (17 crystals, whose mean errors ran from 5 to 40%), and the static one typically 15% off, mostly too high, and at worst by about 43% (19, many measured at room temperature)."}, "notes": ["The indices and the reflectance, at normal incidence, hold well below the gap and above the vibrations, and the polarisability is by Clausius and Mossotti's relation. A single permittivity is a mean over directions, and the single index and the reflectance follow from the mean electronic permittivity. The principal indices are listed lowest first, and the birefringence is their spread.", "Tensors have x along a and y in the plane of a and b, and a Born tensor is that of the atom at its site's listed position, with a row for each direction of the field. An element's sites are numbered in the structure's order.", "The listed frequencies are harmonic, at Γ and transverse, with each degenerate set given once. Stability away from Γ wasn't calculated.", "The static permittivity is for a cell that keeps its shape, so it leaves out any part from a piezoelectric strain.", "The remaining notes are on the crystal's structure and ground state.", "In our tests on oxides, the gap in r²SCAN with a U missed measured ones by 0.5 eV on average, and was about as often too wide as too narrow.", "r²SCAN+U can choose the wrong magnetic order, or give one to a crystal that really has none.", "With a U, an order of the d orbitals can distort a crystal far more than it really does."], "caution": "Some of these results are doubtful; see the notes after them.", "values": {"static_permittivity": 11.1, "electronic_permittivity": 3.94, "ionic_permittivity": 7.13, "refractive_index": 1.98, "principal_refractive_indices": [1.942, 2.0, 2.009], "birefringence": 0.067, "reflectance_below_the_gap": 0.109, "electronic_polarisability_Å3_per_formula_unit": 25.6, "static_permittivity_tensor": [[10.0, 0, 0.1], [0, 11.6, 0], [0.1, 0, 11.6]], "electronic_permittivity_tensor": [[3.93, 0, 0.11], [0, 4.04, 0], [0.11, 0, 3.84]], "born_charges_e": [{"site": "Mg", "mean": 2.36, "tensor": [[2.78, 0.09, -0.28], [-0.19, 2.1, -0.25], [-0.21, 0.01, 2.19]]}, {"site": "Mn", "mean": 3.52, "tensor": [[3.76, 0.03, 0.24], [-0.29, 3.57, -0.14], [0.1, 0.25, 3.25]]}, {"site": "Ti", "mean": 5.47, "tensor": [[5.22, -0.03, 0.2], [-0.1, 5.59, 0.22], [0.14, -0.39, 5.61]]}, {"site": "P1", "mean": 4.12, "tensor": [[3.92, 0.72, 1.4], [-1.12, 4.47, 0.45], [1.04, -0.56, 3.96]]}, {"site": "P2", "mean": 4.37, "tensor": [[3.95, -0.43, -0.79], [-0.01, 5.0, 0.18], [0.36, 0.47, 4.15]]}, {"site": "P3", "mean": 4.43, "tensor": [[3.82, -1.01, 0.58], [-0.06, 4.51, 0.16], [-0.3, 0.61, 4.94]]}, {"site": "O1", "mean": -2.18, "tensor": [[-2.43, -0.78, -1.24], [-0.34, -1.46, -0.78], [-0.83, -0.76, -2.66]]}, {"site": "O2", "mean": -1.66, "tensor": [[-1.44, -0.5, 0.43], [-0.03, -1.43, 0.35], [0.35, 0.59, -2.11]]}, {"site": "O3", "mean": -1.84, "tensor": [[-1.35, 0.49, 0], [0.03, -3.14, -0.02], [0.17, -0.52, -1.02]]}, {"site": "O4", "mean": -1.9, "tensor": [[-1.51, 0.17, 0.01], [0.34, -1.88, 1.03], [-0.37, 0.82, -2.32]]}, {"site": "O5", "mean": -1.96, "tensor": [[-2.1, 1.17, 0.54], [1.4, -2.65, -0.36], [0.42, -0.28, -1.12]]}, {"site": "O6", "mean": -2.18, "tensor": [[-3.08, 0.97, -1.27], [1.35, -1.62, 0.64], [-1.63, 0.88, -1.83]]}, {"site": "O7", "mean": -1.84, "tensor": [[-2.91, -0.67, -0.77], [-0.49, -1.19, -0.11], [-0.68, -0.39, -1.41]]}, {"site": "O8", "mean": -2.17, "tensor": [[-2.21, -1.59, 0.56], [-1.6, -3.13, 0.57], [0.57, 0.77, -1.18]]}, {"site": "O9", "mean": -2.2, "tensor": [[-1.62, 0.03, 0.29], [-0.21, -2.18, -1.52], [-0.05, -1.21, -2.79]]}, {"site": "O10", "mean": -2.18, "tensor": [[-1.37, 0.5, 0.83], [0.56, -1.58, -1.33], [1.15, -1.24, -3.6]]}, {"site": "O11", "mean": -2.18, "tensor": [[-1.68, -0.66, 0.24], [-0.35, -3.57, 0.4], [0.31, 0.72, -1.29]]}, {"site": "O12", "mean": -1.99, "tensor": [[-1.78, 0.79, -0.97], [0.45, -1.42, 0.68], [-0.56, 0.79, -2.76]]}], "infrared_active_frequencies_cm-1": [84, 90, 98, 100, 106, 114, 127, 135, 145, 154, 167, 167, 168, 171, 173, 179, 180, 192, 193, 204, 205, 209, 213, 215, 222, 231, 234, 241, 244, 254, 258, 263, 267, 268, 269, 277, 279, 290, 297, 315, 316, 325, 330, 338, 344, 348, 356, 361, 364, 364, 365, 378, 406, 409, 415, 423, 424, 430, 431, 437, 446, 463, 466, 504, 510, 511, 515, 520, 522, 529, 532, 535, 543, 547, 555, 610, 629, 637, 652, 654, 673, 894, 897, 910, 914, 928, 935, 953, 959, 964, 976, 976, 990, 992, 995, 1033, 1062, 1074, 1074, 1087, 1125, 1125, 1139, 1184, 1186], "permittivity_that_each_adds": [0.0, 0.0, 0.0, 0.01, 0.0, 0.07, 0.02, 0.0, 0.07, 0.13, 0.14, 0.0, 0.04, 0.0, 0.0, 0.12, 0.02, 0.01, 0.08, 0.01, 0.0, 0.06, 0.0, 0.0, 0.01, 0.0, 0.13, 0.4, 0.03, 0.0, 0.06, 0.05, 0.0, 0.01, 0.19, 0.45, 0.0, 0.26, 0.01, 0.06, 0.28, 0.08, 0.81, 0.08, 0.35, 0.01, 0.07, 0.3, 0.04, 0.86, 0.23, 0.18, 0.02, 0.02, 0.0, 0.01, 0.02, 0.0, 0.01, 0.01, 0.01, 0.0, 0.0, 0.0, 0.0, 0.0, 0.0, 0.0, 0.0, 0.0, 0.0, 0.0, 0.0, 0.01, 0.03, 0.08, 0.01, 0.0, 0.0, 0.0, 0.0, 0.2, 0.1, 0.15, 0.01, 0.07, 0.03, 0.15, 0.02, 0.0, 0.04, 0.0, 0.02, 0.05, 0.01, 0.02, 0.05, 0.02, 0.01, 0.02, 0.05, 0.0, 0.02, 0.07, 0.0], "other_optical_frequencies_cm-1": [], "highest_polar_longitudinal_frequency_cm-1": 1236}, "structure": {"cell": {"a": 14.427, "b": 8.514, "c": 8.526, "beta": 124.41}, "sites": [["Mg", "4a", 0, 0.2475, 0], ["Mn", "4a", 0.1426, 0.2547, 0.8612], ["Ti", "4a", 0.3545, 0.2483, 0.6469], ["P", "4a", 0.0993, 0.399, 0.4526], ["P", "4a", 0.2462, 0.041, 0.2594], ["P", "4a", 0.3966, 0.3978, 0.0476], ["O", "4a", 0.0139, 0.3251, 0.2549], ["O", "4a", 0.083, 0.3487, 0.6028], ["O", "4a", 0.0831, 0.4201, 0.9356], ["O", "4a", 0.1525, 0.143, 0.1051], ["O", "4a", 0.1978, 0.0645, 0.8388], ["O", "4a", 0.2153, 0.3488, 0.4998], ["O", "4a", 0.2845, 0.3553, 0.0116], ["O", "4a", 0.3045, 0.0621, 0.6891], ["O", "4a", 0.3417, 0.1462, 0.4166], ["O", "4a", 0.4033, 0.3423, 0.8817], ["O", "4a", 0.4152, 0.4222, 0.5582], ["O", "4a", 0.4857, 0.3259, 0.2422]], "relaxed_in": "r²SCAN+U (U = 1.7 eV on Mn and 1.4 eV on Ti)", "starting_structure": "a calculated one from the Materials Project"}, "ground_state": {"method": "r²SCAN+U", "program": "dft", "energy_above_hull_meV_per_atom": 24, "magnetic_order": "ferromagnetic"}, "notes_on_the_results": {"notes": ["Perturbation theory here doesn't take r²SCAN+U with spin, so the crystal was relaxed again in PBEsol+U, with a U of 3.9 eV on Mn. These results are for that crystal, and the structure that is given is the one from which it began. The new cell is 0.4% larger, and its gap on the k-mesh is 1.07 eV.", "Of the 7.13 that the ions add to the mean permittivity, 0.86 comes from the vibration at 364 cm⁻¹ (kinetic energy 60% O, 16% Ti and 15% Mn) and 0.81 from that at 330 cm⁻¹ (62% O and 24% Ti). The lowest vibration that adds 0.1 or more is at 154 cm⁻¹ (55% O, 18% Ti and 15% P), and adds 0.13. The polar vibrations' mean frequency, weighted by what each adds and taken over inverse squares, is 298 cm⁻¹. That leaves out those under 127 cm⁻¹, which together add only 0.09.", "The lowest optical vibration's kinetic energy is 93% O, and the highest one's 65% O and 35% P.", "With so narrow a gap the electronic permittivity can be far off.", "The remaining notes are on the crystal's structure and ground state.", "The crystal's relaxation began in space group R3c with 36 atoms in the primitive cell, and didn't keep that symmetry."]}, "run_times": {"this_property": ["PBEsol+U single point, 2 runs (36 atoms, 24 k-points, spin-polarised): 38 to 48 s each on 4 vCPUs (AMD EPYC).", "PBEsol+U search for the lowest filling of the orbitals (36 atoms, 6 k-points, spin-polarised, light settings): 14 s on 4 vCPUs (AMD EPYC).", "PBEsol+U relaxation, 2 runs (36 atoms, spin-polarised): 2.6 min (105 k-points, 2 steps) and 6.4 min (24 k-points, 13 steps) on 16 vCPUs (Intel Xeon).", "PBEsol+U single point with band energies, 2 runs (36 atoms, 105 k-points, spin-polarised): 73 s (bands at 25 k-points) and 92 s (bands at 74 k-points) on 16 vCPUs (AMD EPYC).", "PBEsol+U DFPT Γ-point phonons, permittivity and Born charges with their ground state (36 atoms, 60 k-points, 96-point k-mesh for the field's response in a reduced basis, spin-polarised): 2.1 h on 16 vCPUs (AMD EPYC).", "Together these used 37 vCPU-hours."]}}